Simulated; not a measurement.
{"formula": "Tl4Nb2O7", "space_group": "P-3m1", "property": "band gap", "method": {"name": "HSE06, without phonons or spin–orbit coupling, but for the values that name the coupling", "program": "dft", "known_error": "In our tests on 25 oxides of early transition metals to which it gave 2 to 4 eV, HSE06 missed the measured gap, mostly an edge of absorption, by 0.4 eV on average, and was usually too wide."}, "notes": ["HSE06's band edges were sought on its k-mesh, at points where the ground state's bands lie at or near their edges, and where its own levels pointed to a narrower gap. So a place that symmetry doesn't fix is usually taken from those bands, and is only rough.", "The change that spin–orbit coupling makes to the gap is from HSE06 made self-consistent with it.", "Coordinates of k are in the reciprocal axes of the conventional cell."], "structure": {"cell": {"a": 6.131, "c": 7.877}, "sites": [["Tl", "2d", "1/3", "2/3", 0.1034], ["Tl", "2d", "1/3", "2/3", 0.5726], ["Nb", "2c", 0, 0, 0.2443], ["O", "1a", 0, 0, 0], ["O", "6i", 0.1636, 0.8364, 0.3161]], "relaxed_in": "r²SCAN+rVV10", "starting_structure": "a calculated one, made by putting other elements into a structure from the Materials Project or the Crystallography Open Database and relaxing it with the learned potential PET-OMat"}, "values": {"band_gap_eV": 3.04, "gap_type": "indirect", "valence_top_at": "Γ", "conduction_bottom_at": "K", "least_direct_gap_eV": 3.5, "least_direct_gap_at": "near k = (0.36, 0.28, 0)", "band_gap_with_spin_orbit_eV": 2.95, "least_direct_gap_with_spin_orbit_eV": 3.42}, "ground_state": {"method": "r²SCAN+rVV10", "program": "dft", "energy_above_hull_meV_per_atom": 47, "band_gap_eV": 2.6, "band_gap_with_spin_orbit_eV": 2.51, "magnetic_order": "none"}, "run_times": {"this_property": ["HSE06 single point with band energies, 2 runs (13 atoms): 9 s (18 k-points, bands at 1 k-point) and 17 s (36 k-points, bands at 3 k-points) on 16 vCPUs (AMD EPYC).", "HSE06+SOC single point with band energies (13 atoms, 18 k-points, bands at 1 k-point): 54 s on 16 vCPUs (AMD EPYC).", "Together these used 21 vCPU-minutes."]}}